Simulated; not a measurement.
{"formula": "BaSn(OH)6", "space_group": "P2_1/c", "property": "orbital make-up of the electronic states", "method": {"name": "r²SCAN, with Löwdin's projections of the states", "program": "our DFT code", "known_error": "In our tests on 61 crystals, our DFT code and VASP agreed within 0.05 eV on a centre and 1 point on a share nine times in ten, but another choice of orbitals often changes a share by 10 to 60% of itself, and typically moves a centre by 0.1 eV, or by 0.3 for an early metal's d and 0.7 for a metal's p."}, "notes": ["Our DFT code projects the states on free atoms' orbitals, made orthogonal by Löwdin's method, and our own script averages over energy, so counts and shares are approximate.", "A shell's centre is the mean energy of the middle 80% of its filled states, over all its element's atoms, and its marks are the means around their 10% and 90% points. Its count includes its share of the bonds, so a formally empty shell has one too.", "What a shell has below the lowest energy that is counted, as in the 2s bands of N, O and F, is left out, so its count can be short.", "Energies are from the valence-band top, and states are counted down to −12 eV, or −17 for Ba 5p and Sn 5s. A shell may have gaps between its marks, so its centre is a mean and needn't be a level. Weight in a distant band can pull a mark far out, and the centre too.", "The shares of the highest filled and the lowest empty state are means over any states that are degenerate with them. Those within 0.3 eV can differ, since a flatter band nearby can outweigh that state.", "The empty d shell of Ba is projected on for the shares, and not for the counts.", "The d shell of Ba is wide enough to take in part of the neighbours' states, so its weight in the filled states can be too high.", "These states are calculated without spin–orbit coupling, which would split Ba 5p and Sn 5p.", "The remaining notes are on the crystal's structure and ground state.", "The gap in r²SCAN is typically 20 to 30% too narrow, by our tests."], "caution": "Some of these results are doubtful; see the notes after them.", "structure": {"cell": {"a": 9.361, "b": 6.38, "c": 11.023, "beta": 118.27}, "sites": [["Ba", "4e", 0.1792, 0.0036, 0.7174], ["Sn", "2a", 0, 0, 0], ["Sn", "2d", 0.5, 0, 0.5], ["O", "4e", 0.0432, 0.5965, 0.693], ["O", "4e", 0.0901, 0.7123, 0.9807], ["O", "4e", 0.2213, 0.1486, 0.0818], ["O", "4e", 0.2873, 0.1585, 0.3944], ["O", "4e", 0.3726, 0.717, 0.455], ["O", "4e", 0.4946, 0.0214, 0.6886], ["H", "4e", 0.1309, 0.512, 0.7635], ["H", "4e", 0.1848, 0.7289, 0.9663], ["H", "4e", 0.261, 0.2211, 0.4632], ["H", "4e", 0.3088, 0.0713, 0.1569], ["H", "4e", 0.4241, 0.6223, 0.5319], ["H", "4e", 0.4904, 0.1696, 0.7051]], "relaxed_in": "r²SCAN", "starting_structure": "a measured one from the Crystallography Open Database"}, "values": {"filled_shells": {"Ba 5p": {"electrons_per_atom": 5.9, "centre_eV": -9.62, "lower_mark_eV": -9.7, "upper_mark_eV": -8.7}, "Sn 5s": {"electrons_per_atom": 0.7, "centre_eV": -6.29, "lower_mark_eV": -6.9, "upper_mark_eV": -3.4}, "Sn 5p": {"electrons_per_atom": 1.0, "centre_eV": -3.66, "lower_mark_eV": -5.8, "upper_mark_eV": -1.9}, "O 2p": {"electrons_per_atom": 5.1, "centre_eV": -2.03, "lower_mark_eV": -5.5, "upper_mark_eV": -0.3}, "H 1s": {"electrons_per_atom": 0.3, "centre_eV": -4.86, "lower_mark_eV": -6.4, "upper_mark_eV": -3.4}}, "shares_within_0.3_eV_of_the_valence_band_top_percent": {"O 2p": 96, "Ba 5d": 1, "the rest": 2}, "shares_within_0.3_eV_of_the_conduction_band_bottom_percent": {"H 1s": 18, "Sn 5s": 15, "O 2p": 12, "Ba 5d": 2, "the rest": 52}, "shares_of_the_highest_filled_state_percent": {"O 2p": 96, "Ba 5d": 1, "the rest": 2}, "shares_of_the_lowest_empty_state_percent": {"H 1s": 18, "Sn 5s": 15, "O 2p": 10, "Ba 5d": 1, "the rest": 56}}, "ground_state": {"method": "r²SCAN", "program": "our DFT code", "energy_above_hull_meV_per_atom": 0, "magnetic_order": "none"}, "notes_on_the_results": {"notes": ["The highest energy at which Ba 5p holds most of the states is −9.47 eV, and the next band begins 2.50 eV above that.", "The rest of the states lies in shells that aren't named, such as most elements' outer s, or in no orbital, as between the atoms. At the conduction-band bottom it is so large that the named shells are a poor description. Most metals' empty p shells aren't projected on, so their neighbours' counts and shares take in part of that weight."]}, "run_times": {"this_property": ["Our DFT code, r²SCAN single point with density of states, 2 runs (56 atoms, 36 k-points, 378-point k-mesh for the density of states): 64 to 94 s each on 16 vCPUs (AMD EPYC).", "Of these, the runs added for the analysis of the shells (methods run: r²SCAN) used 25 vCPU-minutes.", "Of these, the runs added for the analysis of the band edges (methods run: r²SCAN) used 17 vCPU-minutes.", "A calculation may also rest on runs that weren't added for it."]}}